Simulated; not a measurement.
{"formula": "Hf4PdZn3", "space_group": "P4/mmm", "property": "orbital make-up of the electronic states", "method": {"name": "r²SCAN, with Löwdin's projections of the states", "program": "our DFT code", "known_error": "In our tests on 61 crystals, our DFT code and VASP agreed within 0.05 eV on a centre and 1 point on a share nine times in ten, but another choice of orbitals often changes a share by 10 to 60% of itself, and typically moves a centre by 0.1 eV, or by 0.3 for an early metal's d and 0.7 for a metal's p."}, "notes": ["Our DFT code projects the states on free atoms' orbitals, made orthogonal by Löwdin's method, and our own script averages over energy, so counts and shares are approximate.", "A shell's centre is the mean energy of the middle 80% of its filled states, over all its element's atoms, and its marks are the means around their 10% and 90% points. Its count includes its share of the bonds, so a formally empty shell has one too.", "In our tests against measurement (in arXiv:1505.05245 and arXiv:2007.11150), r²SCAN put the d states of Zn and Cd 1.6 to 3.2 eV too high.", "Energies are from the Fermi level, and states are counted down to −12 eV, or −17 for Hf 5d and Zn 3d. A shell may have gaps between its marks, so its centre is a mean and needn't be a level. Weight in a distant band can pull a mark far out, and the centre too.", "Densities of states are of both spins, and are converged to about 5%, except beside narrow peaks and in dips. Those at the Fermi level are averaged over about 0.1 eV, so beside a steep edge they take in its tail.", "The rest of the states lies in shells that aren't named, such as most elements' outer s, or in no orbital, as between the atoms. Most metals' empty p shells aren't projected on, so their neighbours' counts and shares take in part of that weight.", "These states are calculated without spin–orbit coupling, which would split Hf 5d."], "caution": "The crystal's structure or ground state is in some doubt; see the notes after the results.", "structure": {"cell": {"a": 3.299, "c": 13.059}, "sites": [["Hf", "2g", 0, 0, 0.1261], ["Hf", "2g", 0, 0, 0.3758], ["Pd", "1c", 0.5, 0.5, 0], ["Zn", "1d", 0.5, 0.5, 0.5], ["Zn", "2h", 0.5, 0.5, 0.252]], "relaxed_in": "r²SCAN", "starting_structure": "a calculated one from the Alexandria database"}, "values": {"filled_shells": {"Hf 5d": {"electrons_per_atom": 3.4, "centre_eV": -2.23, "lower_mark_eV": -5.5, "upper_mark_eV": -0.4}, "Pd 4d": {"electrons_per_atom": 9.2, "centre_eV": -4.08, "lower_mark_eV": -5.1, "upper_mark_eV": -2.5}, "Zn 3d": {"electrons_per_atom": 9.9, "centre_eV": -7.53, "lower_mark_eV": -7.7, "upper_mark_eV": -7.3}}, "states_at_the_fermi_level_per_eV_per_atom": 0.51, "mean_states_per_eV_per_atom_in_ranges_from_the_fermi_level": {"−1.5 to 0 eV": 0.65, "−0.3 to 0 eV": 0.55, "0 to 0.3 eV": 0.57, "0 to 1.5 eV": 0.72}, "shares_at_the_fermi_level_percent": {"Hf 5d": 73, "Pd 4d": 9, "Zn 3d": 1, "the rest": 17}, "states_at_the_fermi_level_per_eV_per_atom_of_its_element": {"Hf 5d": 0.75, "Pd 4d": 0.38, "Zn 3d": 0.01}}, "ground_state": {"method": "r²SCAN", "program": "our DFT code", "energy_above_hull_meV_per_atom": 50, "magnetic_order": "ferromagnetic", "kind_of_order_is_decided_in_this_method": false}, "notes_on_the_results": {"notes": ["Within 1.5 eV of the Fermi level the density of states, per eV and atom and averaged over about 0.1 eV, is highest (0.88) at +0.90 eV. Within 1.5 eV of the Fermi level it is lowest (0.50) at +0.05 eV.", "The remaining notes are on the crystal's structure and ground state.", "The magnetic order is undecided, since the lowest states are too close to rank with confidence. DFT often gives a metal weak moments that the real one lacks, so this one's may not be real."]}, "run_times": {"this_property": ["Our DFT code, r²SCAN single point with density of states (8 atoms, 363 k-points, 2,000-point k-mesh for the density of states, spin-polarised): 40 s on 16 vCPUs (AMD EPYC)."]}}